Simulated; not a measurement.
{"material": "amorphous Ga₀.₇Hf₀.₃O₁.₆₅ on GaN", "family": "amorphous insulators on GaN and silicon carbide", "design": {"channel": "GaN", "host": "Ga", "guest": "Hf", "share": 0.3, "nitrogen": 0}, "what": "one cell of amorphous Ga₀.₇Hf₀.₃O₁.₆₅", "formula": "Ga30Hf13O71", "method": "Quenched from the melt with the learned potential PET-MAD, which also gave the vibrations, and relaxed with its cell in r²SCAN (our DFT code). The gap with vibrations is from one snapshot, so its difference from the gap at rest is noisy. A gap is at Γ. It passes over one filled level for every 20 anions, and up to as many empty ones that are spread over fewer than ten atoms. The optical permittivity is from r²SCAN in VASP.", "check_against_measurements": {"summary": "Barriers for holes were compared with 18 photoemission values from three groups, mostly of simple oxides on GaN. A change of insulator within one group's values was 0.63 eV off, against 1.03 eV for predicting no change, but among the metal oxides alone it was hardly better than predicting no change. Barriers for electrons failed the same check (1.6 eV off, no better than no change), and oxynitrides, the interface's own dipole and the other properties are unchecked.", "properties": {"barrier for holes": {"bar": "missed, with an error in a change of 0.63 eV, where 0.5 was allowed and predicting no change gives 1.03", "least_change_taken_as_resolved": "0.65 eV"}}, "failed": {"barrier for electrons": "an error in a change of 1.63 eV, against a bar of 0.50 and 1.60 for predicting no change"}}, "known_limit": "Against 12 measured cases on GaN and SiC, ten of this method's conduction edges were within about 0.8 eV, as often high as low. MgO's was about 3 eV too low, and that of an oxide of Al and Ti 1.5 eV too high. So a change in the barrier for electrons between insulators was no better than predicting none.", "caveats": ["By our own rule, a cell is partly crystallised if its cations' strongest Bragg peak is over half a perfect crystal's. Glassy ones have 0.15 to 0.4 of it, and some lie between.", "The hybrid's gaps of these glasses can miss those of real films by about 2 eV either way. Silica's is 9.9 eV against a measured 8.9 (Afanas'ev and Stesmans, 2000), and MgO's barriers on GaN are 2.3 eV for holes and 0.1 for electrons, against a measured 1.2 and 2.8 (Supardan and colleagues, 2019)."], "quench_ps": 15.3, "partly_crystallised": false, "density_g_cm3": 6.533, "optical_permittivity_zz": 3.674, "gap_ev": {"r2scan": 3.321, "hse06": 4.452, "dielectric_dependent_pbe0": 5.417, "dielectric_dependent_pbe0_with_vibrations": 5.139}, "cations": {"Ga": {"anions_around": 4.433, "median_bond_angstrom": 1.876}, "Hf": {"anions_around": 6.231, "median_bond_angstrom": 2.095}}, "largest_force_left_ev_angstrom": 0.049, "structure_from_learned_potential": {"lattice_angstrom": [[11.228, 0.0, 0.0], [0.0, 11.228, 0.0], [0.0, 0.0, 11.228]], "sites_fractional": [["O", 0.9214, 0.7719, 0.1498], ["O", 0.5872, 0.155, 0.2995], ["Hf", 0.8565, 0.5277, 0.6254], ["Ga", 0.5667, 0.4379, 0.9395], ["Ga", 0.5886, 0.6201, 0.1474], ["O", 0.5771, 0.9773, 0.9736], ["O", 0.7971, 0.3724, 0.6932], ["Ga", 0.1689, 0.6109, 0.7124], ["Ga", 0.3641, 0.7582, 0.0686], ["O", 0.8244, 0.335, 0.144], ["Ga", 0.8064, 0.4271, 0.0101], ["O", 0.3586, 0.815, 0.9127], ["O", 0.828, 0.9249, 0.7094], ["Ga", 0.7836, 0.8184, 0.0798], ["Ga", 0.7181, 0.6811, 0.8751], ["Ga", 0.7911, 0.0599, 0.6237], ["Hf", 0.6615, 0.1342, 0.9349], ["O", 0.0037, 0.0105, 0.1816], ["Ga", 0.4679, 0.5451, 0.7307], ["O", 0.2828, 0.1271, 0.1349], ["O", 0.8375, 0.5687, 0.9313], ["O", 0.1994, 0.9173, 0.2587], ["Hf", 0.8823, 0.4153, 0.3197], ["Ga", 0.1572, 0.1279, 0.7471], ["O", 0.0632, 0.4497, 0.3055], ["O", 0.0118, 0.5264, 0.7339], ["O", 0.4547, 0.6601, 0.6165], ["Ga", 0.6821, 0.8371, 0.3538], ["O", 0.4227, 0.373, 0.9417], ["Ga", 0.0727, 0.3399, 0.0068], ["O", 0.477, 0.4699, 0.4314], ["O", 0.3023, 0.5174, 0.7634], ["Hf", 0.351, 0.2771, 0.0852], ["O", 0.6987, 0.3792, 0.3387], ["O", 0.2554, 0.4044, 0.1735], ["Hf", 0.5606, 0.0163, 0.1681], ["Ga", 0.9892, 0.1843, 0.4396], ["O", 0.6278, 0.2411, 0.5435], ["O", 0.0837, 0.9051, 0.9677], ["O", 0.4351, 0.6192, 0.1023], ["O", 0.8363, 0.8217, 0.9235], ["O", 0.8935, 0.5476, 0.4545], ["O", 0.5464, 0.9357, 0.3475], ["Ga", 0.717, 0.8125, 0.6589], ["Hf", 0.1607, 0.5538, 0.1867], ["O", 0.4252, 0.8866, 0.1615], ["O", 0.0006, 0.147, 0.7854], ["O", 0.7106, 0.1389, 0.1182], ["O", 0.8507, 0.5555, 0.2217], ["O", 0.535, 0.1576, 0.7986], ["Hf", 0.5567, 0.6305, 0.4679], ["Ga", 0.1515, 0.0899, 0.2164], ["O", 0.2782, 0.2397, 0.7252], ["O", 0.0488, 0.2263, 0.1172], ["Hf", 0.6324, 0.2943, 0.1921], ["O", 0.793, 0.6702, 0.7098], ["O", 0.367, 0.0685, 0.3699], ["O", 0.6876, 0.3228, 0.9201], ["O", 0.6664, 0.0048, 0.5444], ["Ga", 0.3101, 0.3634, 0.8214], ["Ga", 0.1263, 0.4218, 0.46], ["O", 0.408, 0.138, 0.5697], ["Ga", 0.197, 0.8555, 0.8336], ["O", 0.0739, 0.6924, 0.2922], ["O", 0.5797, 0.5727, 0.851], ["O", 0.2665, 0.0228, 0.814], ["O", 0.4611, 0.3471, 0.2227], ["O", 0.93, 0.0678, 0.5379], ["O", 0.1154, 0.6931, 0.8519], ["O", 0.4534, 0.932, 0.7016], ["O", 0.6381, 0.467, 0.0896], ["O", 0.165, 0.0854, 0.5841], ["Ga", 0.2674, 0.1608, 0.4709], ["Ga", 0.6113, 0.3848, 0.4754], ["Ga", 0.9022, 0.6848, 0.3065], ["Hf", 0.1851, 0.7103, 0.4351], ["O", 0.8864, 0.2131, 0.3161], ["O", 0.2658, 0.3336, 0.4401], ["Ga", 0.8887, 0.2674, 0.7844], ["Hf", 0.9351, 0.9555, 0.863], ["O", 0.2787, 0.5788, 0.3283], ["Ga", 0.3545, 0.4251, 0.3257], ["O", 0.2157, 0.3036, 0.9463], ["Ga", 0.3947, 0.0994, 0.7289], ["O", 0.7562, 0.1616, 0.7541], ["O", 0.2414, 0.7664, 0.6818], ["O", 0.8347, 0.8045, 0.3861], ["Ga", 0.3829, 0.8114, 0.6168], ["Hf", 0.8938, 0.1481, 0.1453], ["O", 0.9941, 0.3351, 0.5068], ["Ga", 0.4999, 0.8827, 0.8579], ["O", 0.6669, 0.7129, 0.0382], ["O", 0.508, 0.3895, 0.7089], ["O", 0.1304, 0.1479, 0.3666], ["O", 0.6222, 0.7962, 0.7951], ["O", 0.5171, 0.1869, 0.065], ["O", 0.067, 0.5058, 0.0303], ["O", 0.6081, 0.6816, 0.3013], ["Ga", 0.0546, 0.9596, 0.5792], ["O", 0.8452, 0.0791, 0.9625], ["O", 0.0644, 0.9237, 0.7393], ["O", 0.1576, 0.5679, 0.543], ["Ga", 0.6278, 0.2777, 0.7086], ["Ga", 0.3569, 0.9148, 0.3148], ["Ga", 0.9998, 0.5845, 0.8952], ["O", 0.2065, 0.7162, 0.1026], ["O", 0.6392, 0.7788, 0.5204], ["O", 0.6719, 0.5233, 0.5477], ["Hf", 0.0817, 0.8447, 0.1404], ["O", 0.3481, 0.8042, 0.4483], ["O", 0.9305, 0.3455, 0.921], ["O", 0.706, 0.9125, 0.1887], ["O", 0.0799, 0.8322, 0.4913], ["Hf", 0.5396, 0.0899, 0.4581]]}, "structure_after_r2scan": {"lattice_angstrom": [[11.238, -0.042, -0.227], [-0.042, 11.221, -0.041], [-0.227, -0.041, 11.189]], "sites_fractional": [["O", 0.9203, 0.7728, 0.1551], ["O", 0.589, 0.1531, 0.3001], ["Hf", 0.853, 0.5359, 0.6243], ["Ga", 0.5675, 0.4349, 0.9334], ["Ga", 0.587, 0.6184, 0.1408], ["O", 0.577, 0.9773, 0.9746], ["O", 0.8031, 0.3781, 0.6877], ["Ga", 0.1686, 0.611, 0.7132], ["Ga", 0.3606, 0.7574, 0.0663], ["O", 0.8262, 0.3345, 0.144], ["Ga", 0.808, 0.4325, 0.0137], ["O", 0.3567, 0.814, 0.9103], ["O", 0.8267, 0.9289, 0.7132], ["Ga", 0.7821, 0.8214, 0.0824], ["Ga", 0.7192, 0.6833, 0.8736], ["Ga", 0.7925, 0.0631, 0.625], ["Hf", 0.6618, 0.1346, 0.9356], ["O", 0.0039, 0.011, 0.1752], ["Ga", 0.4663, 0.5434, 0.7277], ["O", 0.2828, 0.1287, 0.1318], ["O", 0.8405, 0.572, 0.9316], ["O", 0.2006, 0.9207, 0.2577], ["Hf", 0.8885, 0.4124, 0.3215], ["Ga", 0.1533, 0.128, 0.7469], ["O", 0.0682, 0.4493, 0.3046], ["O", 0.0121, 0.53, 0.7338], ["O", 0.4512, 0.6581, 0.6141], ["Ga", 0.6796, 0.8315, 0.3519], ["O", 0.4222, 0.3725, 0.9417], ["Ga", 0.0733, 0.3422, 0.0105], ["O", 0.4807, 0.4634, 0.4338], ["O", 0.3026, 0.5173, 0.7629], ["Hf", 0.353, 0.2777, 0.0839], ["O", 0.7056, 0.377, 0.3418], ["O", 0.2576, 0.4031, 0.1749], ["Hf", 0.5597, 0.017, 0.1675], ["Ga", 0.9923, 0.1775, 0.4395], ["O", 0.6268, 0.2421, 0.5424], ["O", 0.0859, 0.9052, 0.969], ["O", 0.4317, 0.6178, 0.0965], ["O", 0.8354, 0.8277, 0.9282], ["O", 0.8979, 0.5458, 0.4557], ["O", 0.5463, 0.9351, 0.3479], ["Ga", 0.7108, 0.819, 0.6591], ["Hf", 0.1658, 0.5551, 0.1902], ["O", 0.4224, 0.8875, 0.159], ["O", 0.9986, 0.1498, 0.7853], ["O", 0.7109, 0.1372, 0.1198], ["O", 0.8535, 0.5516, 0.2205], ["O", 0.5338, 0.1561, 0.7986], ["Hf", 0.5459, 0.632, 0.4622], ["Ga", 0.1532, 0.0926, 0.212], ["O", 0.2754, 0.2389, 0.7258], ["O", 0.051, 0.2286, 0.1202], ["Hf", 0.6348, 0.2929, 0.1935], ["O", 0.7931, 0.6783, 0.7118], ["O", 0.3677, 0.0689, 0.3697], ["O", 0.688, 0.3217, 0.9197], ["O", 0.6589, 0.0025, 0.5574], ["Ga", 0.3039, 0.3648, 0.8228], ["Ga", 0.1313, 0.4183, 0.4607], ["O", 0.4082, 0.1373, 0.5717], ["Ga", 0.1956, 0.8566, 0.8336], ["O", 0.0778, 0.6893, 0.2943], ["O", 0.581, 0.5725, 0.8498], ["O", 0.2645, 0.0235, 0.8151], ["O", 0.4651, 0.3463, 0.2238], ["O", 0.9254, 0.063, 0.5343], ["O", 0.1204, 0.6947, 0.8525], ["O", 0.4482, 0.9326, 0.7047], ["O", 0.6389, 0.466, 0.088], ["O", 0.1606, 0.0844, 0.5828], ["Ga", 0.2673, 0.1582, 0.4715], ["Ga", 0.6208, 0.3877, 0.4762], ["Ga", 0.9046, 0.6828, 0.3076], ["Hf", 0.1876, 0.7095, 0.4423], ["O", 0.8864, 0.2091, 0.3152], ["O", 0.2692, 0.3307, 0.4404], ["Ga", 0.8883, 0.2726, 0.7836], ["Hf", 0.9355, 0.9584, 0.8657], ["O", 0.2868, 0.58, 0.3347], ["Ga", 0.3562, 0.4203, 0.3266], ["O", 0.2116, 0.3054, 0.9452], ["Ga", 0.39, 0.0983, 0.7297], ["O", 0.755, 0.1666, 0.7528], ["O", 0.2383, 0.7647, 0.6742], ["O", 0.8321, 0.7974, 0.3888], ["Ga", 0.3825, 0.8097, 0.6184], ["Hf", 0.895, 0.1493, 0.1437], ["O", 0.9997, 0.3307, 0.5007], ["Ga", 0.4986, 0.8804, 0.8596], ["O", 0.6674, 0.7123, 0.0363], ["O", 0.5098, 0.3889, 0.7103], ["O", 0.1307, 0.1445, 0.3644], ["O", 0.6194, 0.7975, 0.7939], ["O", 0.5164, 0.1867, 0.0645], ["O", 0.0712, 0.5089, 0.0312], ["O", 0.6017, 0.6788, 0.2972], ["Ga", 0.0513, 0.9554, 0.5781], ["O", 0.8448, 0.0824, 0.9619], ["O", 0.0613, 0.9237, 0.7395], ["O", 0.1592, 0.5643, 0.5439], ["Ga", 0.6213, 0.2726, 0.7079], ["Ga", 0.3596, 0.9144, 0.3134], ["Ga", 0.0023, 0.5869, 0.8946], ["O", 0.2063, 0.7171, 0.1065], ["O", 0.6348, 0.7769, 0.5176], ["O", 0.6721, 0.5315, 0.5449], ["Hf", 0.0809, 0.8443, 0.1415], ["O", 0.3504, 0.8051, 0.4481], ["O", 0.9291, 0.3486, 0.924], ["O", 0.7035, 0.9109, 0.1917], ["O", 0.0778, 0.8306, 0.4876], ["Hf", 0.5388, 0.0902, 0.459]]}, "run_times": ["r²SCAN and HSE06 on the channel's crystal in our DFT code (4 atoms): 11 s on 16 vCPUs (Intel Xeon).", "melt, quench and vibrations of the glass with PET-MAD, 6 runs (114 atoms): 2,426 to 3,129 s each on 4 vCPUs (AMD EPYC).", "r²SCAN relaxation of the glass in our DFT code, 6 runs (114 atoms): 169 to 341 s each on 16 vCPUs (AMD EPYC, Intel Xeon).", "levels of the glass in our DFT code, once with HSE06 and twice with dielectric-dependent PBE0, 6 runs (114 atoms): 512 to 925 s each on 16 vCPUs (AMD EPYC, Intel Xeon).", "melt and quench of the insulator on the channel with PET-MAD, 10 runs (299 atoms): 1,456 to 3,195 s each on 16 vCPUs (AMD EPYC).", "r²SCAN relaxation of the stack in our DFT code, 10 runs (389 atoms): 411 to 1,164 s each on 16 vCPUs (AMD EPYC, Intel Xeon)."]}